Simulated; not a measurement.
{"formula": "CuAg4", "space_group": "I4/mmm", "property": "orbital make-up of the electronic states", "method": {"name": "r²SCAN, with Löwdin's projections of the states", "program": "our DFT code", "known_error": "In our tests on 61 crystals, our DFT code and VASP agreed within 0.05 eV on a centre and 1 point on a share nine times in ten, but another choice of orbitals often changes a share by 10 to 60% of itself, and typically moves a centre by 0.1 eV, or by 0.3 for an early metal's d and 0.7 for a metal's p."}, "notes": ["Our DFT code projects the states on free atoms' orbitals, made orthogonal by Löwdin's method, and our own script averages over energy, so counts and shares are approximate.", "A shell's centre is the mean energy of the middle 80% of its filled states, over all its element's atoms, and its marks are the means around their 10% and 90% points. Its count includes its share of the bonds, so a formally empty shell has one too.", "Energies are from the Fermi level, and states are counted down to −12 eV. A shell may have gaps between its marks, so its centre is a mean and needn't be a level. Weight in a distant band can pull a mark far out, and the centre too.", "Densities of states are of both spins, and are converged to about 5%, except beside narrow peaks and in dips. Those at the Fermi level are averaged over about 0.1 eV, so beside a steep edge they take in its tail."], "caution": "Some of these results are doubtful; see the notes after them.", "structure": {"cell": {"a": 2.862, "c": 19.7}, "sites": [["Cu", "2a", 0, 0, 0], ["Ag", "4e", 0, 0, 0.1968], ["Ag", "4e", 0, 0, 0.41]], "relaxed_in": "r²SCAN", "starting_structure": "a calculated one from the Open Quantum Materials Database"}, "values": {"filled_shells": {"Cu 3d": {"electrons_per_atom": 9.8, "centre_eV": -2.5, "lower_mark_eV": -4.1, "upper_mark_eV": -1.9}, "Ag 4d": {"electrons_per_atom": 9.9, "centre_eV": -4.88, "lower_mark_eV": -6.2, "upper_mark_eV": -3.4}}, "states_at_the_fermi_level_per_eV_per_atom": 0.26, "mean_states_per_eV_per_atom_in_ranges_from_the_fermi_level": {"−1.5 to 0 eV": 0.26, "−0.3 to 0 eV": 0.26, "0 to 0.3 eV": 0.26, "0 to 1.5 eV": 0.26}, "shares_at_the_fermi_level_percent": {"Ag 4d": 12, "Cu 3d": 6, "the rest": 82}, "states_at_the_fermi_level_per_eV_per_atom_of_its_element": {"Cu 3d": 0.081, "Ag 4d": 0.04}}, "ground_state": {"method": "r²SCAN", "program": "our DFT code", "energy_above_hull_meV_per_atom": 52, "magnetic_order": "none"}, "notes_on_the_results": {"notes": ["Within 1.5 eV of the Fermi level the density of states, per eV and atom and averaged over about 0.1 eV, is highest (0.28) at −1.10 eV. Within 1.5 eV of the Fermi level it is lowest (0.24) at −0.65 eV.", "The rest of the states lies in shells that aren't named, such as most elements' outer s, or in no orbital, as between the atoms. At the Fermi level it is so large that the named shells are a poor description. Most metals' empty p shells aren't projected on, so their neighbours' counts and shares take in part of that weight.", "The remaining notes are on the crystal's structure and ground state.", "Another structure of this formula, one from OQMD in space group P4/nmm, lies 18 meV per atom below the crystal."]}, "run_times": {"this_property": ["Our DFT code, r²SCAN single point with density of states (5 atoms, 13×13×13 k-mesh, 23×23×23 k-mesh for the density of states): 23 s on 16 vCPUs (Intel Xeon)."]}}